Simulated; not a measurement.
{"formula": "Sr2CaPd7B2", "space_group": "R-3m", "property": "plasma frequency and Fermi velocity", "method": {"name": "r²SCAN", "program": "The DFT code and BoltzTraP2 26.3.1", "known_error": "In our tests on 28 metals, its plasma frequencies missed the measured ones by 13% in the median and were mostly too high, most of all in the magnets Fe and FeSn, at 1.7 and 2.6 times the measured."}, "notes": ["BoltzTraP2 interpolated the bands from 12512 irreducible k-points. The sums over the Fermi surface are at 300 K, without spin–orbit coupling. The plasma frequency is Drude's, unscreened. All electrons are taken to have one mean free path λ, which isn't calculated. Correlations that make electrons heavier are left out."], "values": {"plasma_frequency_eV": 2.66, "rms_fermi_velocity_1e5_m_per_s": 4.86, "resistivity_times_mean_free_path_1e-16_ohm_m2": 36.8, "lowest_plasma_frequency_eV": 2.09, "highest_plasma_frequency_eV": 3.53, "resistivity_times_mean_free_path_along_best_axis_1e-16_ohm_m2": 22.8, "resistivity_times_mean_free_path_along_worst_axis_1e-16_ohm_m2": 53.0}, "structure": {"cell": {"a": 5.555, "c": 23.255}, "sites": [["Sr", "6c", 0, 0, 0.1428], ["Ca", "3a", 0, 0, 0], ["Pd", "3b", 0, 0, 0.5], ["Pd", "18h", 0.1655, 0.8345, 0.3958], ["B", "6c", 0, 0, 0.3317]], "relaxed_in": "r²SCAN", "starting_structure": "a calculated one from the Open Quantum Materials Database"}, "ground_state": {"method": "r²SCAN", "program": "dft", "energy_above_hull_meV_per_atom": 20, "magnetic_order": "none"}, "notes_on_the_results": {"notes": ["The plasma frequency is 2.09 eV in the ab plane and 3.53 along c, with a root mean square of 2.66. On their own k-mesh, these sums have 0.20 states per eV and atom at the Fermi level.", "The resistivity times λ is 53.0 × 10⁻¹⁶ Ω m² in the ab plane and 22.8 along c, with a harmonic mean of 36.8."]}, "run_times": {"this_property": ["r²SCAN single point with band energies (12 atoms, 196 k-points, bands at 48 k-points): 18 s on 4 vCPUs (AMD EPYC).", "r²SCAN single point with band energies, 29 runs (12 atoms, 196 k-points): from 13 s (bands at 132 k-points) to 34 s (bands at 1,043 k-points) on 16 vCPUs (AMD EPYC), summing to 12 min.", "BoltzTraP2, band interpolation and Boltzmann transport, 5 runs (12 atoms, 4 bands): from 4 s (48 irreducible k-points) to 28 s (2,128 irreducible k-points) on 4 vCPUs (AMD EPYC), summing to 46 s.", "BoltzTraP2, band interpolation and Boltzmann transport, 2 runs (12 atoms, 4 bands): 2.1 min (5,975 irreducible k-points) and 11 min (12,512 irreducible k-points) on 32 vCPUs.", "Together these used 10 vCPU-hours."]}}